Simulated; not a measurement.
{"formula": "Ca4AgAuN", "space_group": "Cmcm", "property": "relaxed structure and formation energy", "method": {"name": "r²SCAN", "program": "dft", "known_error": "On alloys and other crystals with few anions or none in our tests, it missed measured formation enthalpies by 0.05 eV per atom and volumes by 1.5% on average. Its competing phases and elements may have used any of our builds. Put on one zero, their energies agreed within 0.13 meV per atom in nine of ten, but about one magnetic run in fifty ended in another state."}, "notes": ["A learned potential took the relaxation's first steps, and DFT finished it. No distortion of lower symmetry was looked for, except any that an order of spins or orbitals brings, so the crystal may be unstable against one.", "The values with spin–orbit coupling rest on a further run, with no atom moved. All the others leave it out.", "The hull is built from a list of measured and predicted phases of these elements, in the same method. Most of those were relaxed by a learned potential and then loosely by DFT, which in a few left the potential's cell as it was.", "In our tests the cohesive energies of 22 transition metals missed by 0.4 eV per atom on average, and a compound carries its elements' errors in proportion.", "The states at the Fermi level are averaged over about 0.1 eV.", "A label such as Ca1 counts that element's sites, in the structure's order.", "The formation energy is relative to fcc Ca, fcc Ag, fcc Au and N₂ molecules.", "Our list of phases has no other structure of this formula, so none was compared."], "values": {"formation_energy_eV_per_atom": -0.661, "energy_above_hull_meV_per_atom": 58, "cohesive_energy_eV_per_atom": 3.43, "band_gap_eV": 0.0, "states_at_fermi_level_per_eV_per_atom": 0.31, "unenhanced_sommerfeld_coefficient_mJ_per_K2_per_mol_of_atoms": 0.74, "density_g_per_cm3": 4.62, "volume_Å3_per_atom": 24.6, "magnetic_order": "none", "formation_energy_with_spin_orbit_eV_per_atom": -0.662, "band_gap_with_spin_orbit_eV": 0.0, "states_at_fermi_level_with_spin_orbit_per_eV_per_atom": 0.31, "dimensions_of_bonding": 3, "is_polar": false, "nearest_neighbours_Å": {"Ca–N": 2.38, "Ca–Ag": 3.01, "Ca–Au": 3.03}, "neighbours": {"Ca1": "1 N at 2.48 Å, 3 Au (1 at 3.03 and 2 at 3.39 Å) and 2 Ag at 3.38 Å", "Ca2": "1 N at 2.43 Å, 3 Ag (1 at 3.01 and 2 at 3.38 Å) and 2 Au at 3.38 Å", "Ca3": "2 N at 2.38 Å (180° apart), 2 Au at 3.16 Å and 2 Ag at 3.22 Å", "Ag": "9 Ca (1 at 3.01, 4 at 3.22 and 4 at 3.38 Å)", "Au": "9 Ca at 3.03 to 3.39 Å", "N": "6 Ca (4 at 2.38, 1 at 2.43 and 1 at 2.48 Å) [NCa₆ octahedron]"}, "shortest_distances_of_other_pairs_Å": {"Ca–Ca": 3.36}, "lowest_mixture_of_other_formulas": [{"formula": "Ca2AgAu", "space_group": "Pmc2_1", "share_of_atoms": 0.571, "formation_energy_eV_per_atom": -0.586, "structure_is_from": "OQMD"}, {"formula": "Ca2N", "space_group": "R-3m", "share_of_atoms": 0.429, "formation_energy_eV_per_atom": -0.897, "structure_is_from": "the Materials Project"}], "energy_above_that_mixture_meV_per_atom": 58}, "structure": {"cell": {"a": 6.725, "b": 15.21, "c": 6.735}, "sites": [["Ca", "4c", 0, 0.0866, 0.25], ["Ca", "4c", 0, 0.4097, 0.25], ["Ca", "8d", 0.25, 0.25, 0], ["Ag", "4c", 0, 0.6077, 0.25], ["Au", "4c", 0, 0.8871, 0.25], ["N", "4c", 0, 0.2498, 0.25]], "relaxed_in": "r²SCAN", "before_relaxation": {"source": "a calculated one from the Alexandria database", "space_group": "Cmcm", "cell": {"a": 6.776, "b": 15.416, "c": 6.773}, "sites": [["Ca", "4c", 0, 0.0872, 0.25], ["Ca", "4c", 0, 0.4091, 0.25], ["Ca", "8d", 0.25, 0.25, 0], ["Ag", "4c", 0, 0.608, 0.25], ["Au", "4c", 0, 0.8875, 0.25], ["N", "4c", 0, 0.2499, 0.25]]}}, "notes_on_the_results": {"notes": ["No moments survive from a start with parallel spins."]}, "run_times": {"relaxation_and_ground_state": ["The learned potential PET-MAD, first guess at the structure, which DFT may not use (14 atoms): 11 s on 4 vCPUs (AMD EPYC).", "r²SCAN single point, 2 runs (14 atoms): 20 s (120 k-points, light settings) and 27 s (36 k-points, spin-polarised) on 4 vCPUs.", "r²SCAN single point, 2 runs (14 atoms): 8 s (120 k-points, spin-polarised, light settings) and 17 s (288 k-points) on 16 vCPUs (AMD EPYC).", "r²SCAN relaxation (14 atoms, 120 k-points, 5 steps): 16 s on 16 vCPUs (AMD EPYC).", "r²SCAN single point with band energies (14 atoms, 144 k-points, bands at 133 k-points): 22 s on 16 vCPUs (Intel Xeon).", "r²SCAN single point with density of states (14 atoms, 75 k-points, 600-point k-mesh for the density of states): 18 s on 16 vCPUs (AMD EPYC).", "r²SCAN+SOC single point with density of states (14 atoms, 75 k-points, 600-point k-mesh for the density of states): 43 s on 16 vCPUs (AMD EPYC).", "Together these used 37 vCPU-minutes."]}}